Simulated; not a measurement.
{"formula": "Sr(OH)2", "space_group": "Pnma", "property": "point defect", "of": {"defect": "Cl on O's site", "site": ["O", "4c", 0.3737, 0.25, 0.8706]}, "method": {"name": "r²SCAN supercell at one k-point, searched from several starting structures in PBEsol, relaxed in VASP, given its energies by single points in our DFT code, corrected for its size, and set against HSE06's band edges", "program": "VASP 6.6.1 for the supercells' structures, with our DFT code for their energies, our DFT code for the band edges and the permittivity, and pydefect 0.10.1 for the correction", "known_error": "Twenty donors' levels were 0.15 eV from measured ones on average, but the seven deeper than 0.1 eV were 0.4 off and the worst 1.4; formation energies were 0.5 eV off for Schottky and Frenkel pairs, nearly all in halides, and a like calculation of neutral oxygen vacancies was 0.8 eV off. All those tests but the oxygen vacancies' had VASP's energies for the supercells, and not our DFT code's. The cells weren't relaxed again in our DFT code, which would usually change the energies only slightly."}, "notes": ["Charges from +1 to −1 were calculated, in a supercell of 80 atoms whose images lie 9.9 Å apart. There, at one mean-value k-point, away from Γ, VASP relaxed twelve defect structures with PBEsol, and then, with r²SCAN, the best at each charge that the defect held. A relaxation stops, often at its first step in the second functional, once it is predicted to gain under 4 meV more in the first or 8 meV in the second, and that gain is counted. One that runs out of steps may have up to 50 meV left. The size correction (after Kumagai and Oba) uses a static permittivity of 8.8 to 9.6 by axis.", "The remaining notes are on the crystal's structure and ground state.", "The gap in r²SCAN is typically 20 to 30% too narrow, by our tests."], "caution": "Some of these results are doubtful; see the notes after them.", "values": {"host_band_gap_eV": 5.92, "stable_charges": [1, -1], "transition_levels": [{"charges": "+1/-1", "above_valence_band_eV": 4.23, "below_conduction_band_eV": 1.69}], "formation_energy_with_fermi_level_at_valence_band_top_eV": {"+1": -1.79, "-1": 6.67}, "formation_energy_with_fermi_level_in_mid_gap_eV": 1.17, "growth_for_these_energies": {"favours_the_defect": "most", "chemical_potentials_from_elements_at_0_K_eV": {"Cl": -2.07, "O": -1.82}, "in_equilibrium_with": ["H₂ gas at 1000 K and 1 bar", "solid Sr(OH)Cl from the Materials Project"]}}, "structure": {"cell": {"a": 9.833, "b": 3.915, "c": 6.041}, "sites": [["Sr", "4c", 0.1602, 0.25, 0.102], ["O", "4c", 0.3737, 0.25, 0.8706], ["O", "4c", 0.3939, 0.25, 0.3473], ["H", "4c", 0.4093, 0.25, 0.1885], ["H", "4c", 0.4717, 0.25, 0.8718]], "relaxed_in": "r²SCAN", "starting_structure": "a calculated one from the Materials Project"}, "ground_state": {"method": "r²SCAN", "program": "our DFT code", "energy_above_hull_meV_per_atom": 0, "magnetic_order": "none"}, "notes_on_the_results": {"notes": ["Aligned by the mean electrostatic potential, HSE06's valence-band top lies 0.83 eV below r²SCAN's, and its conduction-band bottom 0.34 eV above r²SCAN's, whose gap is 4.75 eV with the supercell's settings. Unless it is said below, a deep level stays put while those edges move, so its depth changes by that edge's shift.", "The formation energies and levels are from single points in our DFT code with r²SCAN, at the same k-point, on the structures that VASP relaxed: the perfect cell's and the defect's at charges of +1, 0 and −1. The elements' energies are our DFT code's too, as the chemical potentials are. The structures, the spins and the orbitals that decide which states count are VASP's. So are r²SCAN's own gap and band edges above.", "The level (+1/−1) takes more than one electron at once (negative U), and there the charge 0 lies 1.08 eV higher.", "At a charge of +1, it has 5 H at 2.02 to 2.87 Å and 3 Sr at 2.87 to 2.93 Å, where O had 3 H at 0.96 to 2.92 Å and 3 Sr at 2.52 to 2.56 Å, and lies 0.4 Å off the site, and one H atom has moved 1.7 Å away from the defect's site. At a charge of −1, it has 6 H at 2.01 to 2.80 Å and 3 Sr at 2.84 Å, where O had 2 H at 0.96 to 1.95 Å and 3 Sr at 2.52 to 2.56 Å, and one H atom has moved 2.0 Å away from the defect's site.", "It didn't settle on every site, so a lower one may have been missed.", "With the Fermi level at the valence-band top, the formation energy is 3.52 eV at a charge of 0. By these runs that charge is never stable.", "Cl₂, H₂ and O₂ are taken as no richer than at 1000 K and 1 bar, and all else is at 0 K. With the Fermi level less than 1.79 eV above the valence-band top its energy is below zero, so it would form until it had pushed the Fermi level back.", "Only the nearest neighbours are listed, so longer bonds may be left out. HSE06 often makes so wide a gap too narrow, by a few tenths of an eV or, in the widest, by over 2 eV, so levels may lie further from one edge or both than is given, and one just inside the true gap may be missed. The edges' error also passes into the formation energies of charged states, and of those with a shallow or localised carrier.", "The remaining notes are on the crystal's structure and ground state.", "An estimate puts this formula's other structure higher. It rests on a stored DFT result in ABINIT's r²SCAN, shifted by a fit to the scale of our DFT code's r²SCAN. Only the shift depends on a structure that a learned potential relaxed."]}, "run_times": {"this_property": ["Our DFT code, r²SCAN single point (20 atoms, 40 k-points): 6 s on 4 vCPUs (Intel Xeon).", "Our DFT code, HSE06 single point with band energies (20 atoms, 30 k-points, bands at 2 k-points): 36 s on 16 vCPUs (AMD EPYC).", "Our DFT code, r²SCAN single point with band energies (20 atoms, 96 k-points, bands at 4 k-points): 15 s on 4 vCPUs (Intel Xeon).", "Our DFT code, r²SCAN DFPT Γ-point phonons, permittivity and Born charges with their ground state (20 atoms, 40 k-points, further k-points of its own for the field's response): 32 s on 16 vCPUs (AMD EPYC).", "pydefect, finite-size charge corrections, 11 runs: 2 to 3 s each on 4 vCPUs (AMD EPYC), summing to 24 s.", "Our DFT code, r²SCAN single point, 4 runs (80 atoms, 1 k-point): from 37 s (charged cell) to 74 s (spin-polarised) on 4 vCPUs (Intel Xeon), summing to 3.2 min.", "Its runs, timed or not, include those on the perfect crystal, and any on an element, but not those behind its hull of competing phases."]}}